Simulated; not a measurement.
{"film": "amorphous Hf₂Si₂O₅N₂", "guest": "Ag", "charge": "0", "method": "Plane-wave PAW DFT in our DFT code, at Γ, in fixed periodic cells with one added atom of the guest. Many starts were proposed by a learned potential, and r²SCAN found every structure here, with a cutoff of 330 eV, coarse grids and a held total spin. Energies are single points at those structures, with a free spin and the program's search for lower electronic states, in r²SCAN, r²SCAN+rVV10 and PBEsol at 570 eV, and in HSE06 and DD-PBE0 at 510 eV. (The cutoffs are smooth, and the program's warnings quote their upper ends, 10% higher.) Another method may prefer another site, spin or path than r²SCAN's. DD-PBE0 is PBE0 with 1/ε∞ of exact exchange, here 0.27. A full shell with a wide gap was tested for a magnetic state only in r²SCAN. There is no spin–orbit coupling, and no thermal or zero-point term. A cell's highest filled and lowest empty Kohn–Sham levels are given where they lie at the guest, shifted for its images, which can put them outside the gap.", "cells": "The film is modelled by 6 periodic cells, with no surface, which were chosen from 12 for a low energy, a wide gap and few dangling bonds. First the learned potential PET-MAD-S 1.6 quenched them from the melt at a median rate of about 70 K/ps, with springs to keep hot anions from pairing. r²SCAN, in an earlier build of our DFT code, then aged each by keeping whichever of over 100 local disturbances lowered it, and r²SCAN+rVV10 relaxed it to zero stress. This record uses 2 of them.", "check_against_measurements": "This film and charge haven't been checked. In the method's main check, which it missed, singly charged ions' barriers in SiO₂ and As₂Se₃ were about a quarter too low. Six looser comparisons were from 56% too low to 31% too high, and four disputed or doubtful measurements were missed by factors of 2 to 9.", "known_errors": "Cells' barriers scatter by a median 21% of their mean. A missed chain leaves a barrier too high, and a missed site too low. Searched twice as hard from another seed, 11 barriers under 2.8 eV moved by a mean of 7% (37% at worst). Higher ones are usually too high: 11 moved by a mean of 12% (39% at worst), mostly downwards. The RPA, at r²SCAN's structures, differed from 113 full shells' barriers by a mean of 4%, and VASP's r²SCAN from 14 barriers by 1%. In cells four times as large, 9 barriers at charge +1 moved by a mean of 1.4%, and 3 other saddles weren't found again. Real films have rarer and deeper traps, and other defects, than a few small cells do.", "film_alone": {"atoms_in_a_cell": {"Hf": 20, "N": 20, "O": 50, "Si": 20}, "density_g_per_cm3": 6.31, "r²SCAN_permittivity_at_Γ_as_a_median_of_three_cells": {"static": 11.9, "optical": 3.76}, "gap_at_Γ_eV": {"r²SCAN": 3.48, "r²SCAN+rVV10": 3.44, "PBEsol": 3.03, "HSE06": 4.38, "DD-PBE0": 5.3}}, "definitions": "A cell's barrier is the highest top on the lowest chain of hops found that takes the guest from its lowest site to a site at least 10 Å away, and counts from the lowest site. The search, in r²SCAN, pulled the guest from the low sites in many directions, ran elastic bands between some of them, converged the saddles that mattered, and relaxed to both sides of each. The other methods were run only at the first site and r²SCAN's one or two highest tops, so they can miss their own highest. It's that atom's own barrier, with no field and no other defect. The charge is the whole cell's, and the barrier has no correction for its images. The film's strain energy is that of its atoms as they stand, with the guest taken away, over the untouched film. Its lasting change compares the last site with the first, each emptied and relaxed. Two of the film's atoms count as bonded up to 0.33 Å over their covalent radii's sum, unless both are Si, Ge, B or P and they share two or more N, O or C neighbours. A bond is listed as broken or made only if their distance also changes by over 0.5 Å, and a metal's contacts with metals, Si or Ge aren't listed.", "this_charge's_mean_energy_over_the_stablest_at_mid-gap_eV": {"r²SCAN": 0.78, "HSE06": 1.0}, "mean_barrier_eV": {"PBEsol": 2.16, "DD-PBE0": 2.46}, "methods_spread_percent_of_r²SCAN's": 12, "methods_agree_on_the_cells'_order": true, "rates": {"about": "log₁₀ of the rate a second of such a move, from each method's mean barrier, with an assumed prefactor of 10¹³ a second, no field, and the film and the charge unchanged. An error of 0.2 eV is 1.5 powers of ten at 400 °C.", "100 °C": {"r²SCAN": -20.0, "r²SCAN+rVV10": -20.0, "PBEsol": -16.2, "HSE06": -20.0, "DD-PBE0": -20.2, "r²SCAN's_slowest_and_fastest_cells": [-20.8, -19.1]}, "400 °C": {"r²SCAN": -5.3, "r²SCAN+rVV10": -5.3, "PBEsol": -3.2, "HSE06": -5.3, "DD-PBE0": -5.4, "r²SCAN's_slowest_and_fastest_cells": [-5.8, -4.8]}}, "by_cell": {"cell 1": {"search": "3 paths that a learned potential proposed, 228 pulls and 14 bands met 73 sites and 20 converged saddles, in 7,427 force calls, of which the last 3,840 gained little or nothing.", "barrier_eV": {"r²SCAN+rVV10": 2.48, "PBEsol": 2.23, "HSE06": 2.58, "DD-PBE0": 2.62}, "r²SCAN": {"lowest_site": {"film's_bonds_changed": {"broken": {"Hf–O": 4, "Hf–N": 2}, "made": {"Hf–O": 3, "Hf–N": 1}}, "guest's_Bader_charge_e": 0.64, "cell's_moment_μB": 1.0, "film's_strain_energy_eV": 1.47, "atoms_within_3.6_Å_of_the_guest_xyz": "N 1.89 -0.14 -1.22; O 0.32 0.17 2.27; O -2.25 0.81 -0.47; O -0.36 -1.70 -1.79; O -1.64 -1.71 1.26; O -0.37 1.84 -2.12; Si 1.61 1.16 2.24; Si -1.92 1.54 -1.86; Si 3.10 0.48 -0.24; N 2.81 0.31 1.42; Hf 1.60 1.37 -2.55; O 1.53 2.57 1.44; Hf -0.24 -3.28 -0.56; Hf -1.11 -1.03 3.06; O 1.81 -2.90 -0.69; Hf 1.84 -1.79 -2.50"}, "highest_top": {"distance_from_the_lowest_site_Å": 6.8, "film's_bonds_changed_since_then": {"broken": {"Hf–O": 9, "Hf–N": 2}, "made": {"Hf–O": 6, "Hf–N": 1}}, "neighbours_Å": "O 2.33, O 2.43, N 2.46, O 2.59, Hf 2.75", "guest's_Bader_charge_e": 0.42, "cell's_moment_μB": 1.0, "guest's_Hirshfeld_moment_μB": 0.17, "highest_filled_level": {"over_the_film's_valence_edge_eV": 1.54, "share_on_the_guest": 0.2}, "lowest_empty_level": {"over_the_film's_valence_edge_eV": 2.79, "share_on_the_guest": 0.22}, "film's_strain_energy_eV": 3.75}, "hops": [{"top_eV": 0.97, "neighbours_at_the_top_Å": "N 2.27, O 2.36, O 2.47, O 2.48", "next_site_eV": 0.6, "guest_moves_Å": 0.1, "film's_largest_move_Å": 2.6, "lesser_sites_passed": 4}, {"top_eV": 1.85, "neighbours_at_the_top_Å": "O 2.29, O 2.29, O 2.30, O 2.47", "next_site_eV": 1.48, "neighbours_there_Å": "O 2.19, O 2.31, N 2.42", "guest_moves_Å": 3.6, "film's_largest_move_Å": 1.8, "lesser_sites_passed": 1}, {"neighbours_at_the_top_Å": "O 2.19, N 2.29, O 2.29", "next_site_eV": 1.89, "neighbours_there_Å": "O 2.18, O 2.30, N 2.49, Hf 3.08", "guest_moves_Å": 0.3, "film's_largest_move_Å": 1.7, "lesser_sites_passed": 1}, {"top_eV": 2.22, "neighbours_at_the_top_Å": "O 2.15, O 2.29, O 2.44", "next_site_eV": 1.77, "neighbours_there_Å": "O 2.36, O 2.53, O 2.54, N 2.54, N 2.58, O 2.64", "guest_moves_Å": 3.8, "film's_largest_move_Å": 0.3}, {"neighbours_at_the_top_Å": "O 2.33, O 2.43, N 2.46, O 2.59, Hf 2.75", "next_site_eV": 0.18, "neighbours_there_Å": "O 2.20, O 2.48, Hf 2.90", "guest_moves_Å": 0.3, "film's_largest_move_Å": 3.0, "lesser_sites_passed": 1}, {"top_eV": 1.88, "neighbours_at_the_top_Å": "O 2.23, O 2.31, O 2.47, O 2.63, Hf 2.98", "next_site_eV": 0.52, "neighbours_there_Å": "O 2.40, O 2.49, O 2.50, O 2.52, Hf 2.86", "guest_moves_Å": 4.9, "film's_largest_move_Å": 0.4}], "film's_bonds_changed_at_the_end": {"broken": {"Hf–O": 3, "Hf–N": 1}, "made": {"Hf–O": 4, "Hf–N": 2}}, "lasting_change_in_the_film_eV": 0.13}}, "cell 2": {"search": "163 pulls and 10 bands met 32 sites and 5 converged saddles, in 4,495 force calls, of which the last 3,716 gained little or nothing.", "barrier_eV": {"r²SCAN+rVV10": 2.4, "PBEsol": 2.09, "HSE06": 2.3, "DD-PBE0": 2.31}, "r²SCAN": {"lowest_site": {"film's_bonds_changed": "none", "neighbours_Å": "O 2.45, O 2.46, O 2.59, Hf 2.89, Hf 3.34, Hf 3.50", "guest's_Bader_charge_e": 0.15, "cell's_moment_μB": 1.0, "guest's_Hirshfeld_moment_μB": 0.36, "highest_filled_level": {"over_the_film's_valence_edge_eV": 1.27, "share_on_the_guest": 0.4}, "lowest_empty_level": {"over_the_film's_valence_edge_eV": 2.2, "share_on_the_guest": 0.37}, "film's_strain_energy_eV": 0.44, "atoms_within_3.6_Å_of_the_guest_xyz": "O 0.03 1.83 1.63; O -1.68 0.99 -1.51; O 0.47 2.37 -0.95; Hf 1.52 -2.18 1.14; O 2.79 -0.67 0.71; Si -0.91 2.41 -1.75; O -2.41 0.97 1.76; Si -2.06 -0.29 -2.48; N -1.93 -1.89 -1.82; Si -1.20 1.54 2.63; N -0.48 -0.54 -3.25; Hf 3.05 0.29 -1.33; O 2.72 1.98 0.06; O 0.49 -1.82 2.88; N -0.20 -3.33 0.86; O 0.61 -2.85 -1.84; O -3.19 -1.22 0.62; Hf -2.12 -2.79 -0.02; Hf 1.21 3.21 0.78"}, "highest_top": {"distance_from_the_lowest_site_Å": 7.3, "film's_bonds_changed_since_then": "none", "neighbours_Å": "O 2.15, O 2.16, O 2.18, O 2.68", "guest's_Bader_charge_e": 0.6, "cell's_moment_μB": 1.0, "film's_strain_energy_eV": 1.74}, "hops": [{"top_eV": 1.56, "next_site_eV": 0.31, "neighbours_there_Å": "N 2.38, Hf 3.03", "guest_moves_Å": 6.6, "film's_largest_move_Å": 0.2, "lesser_sites_passed": 1}, {"neighbours_at_the_top_Å": "O 2.15, O 2.16, O 2.18, O 2.68", "next_site_eV": 0.44, "neighbours_there_Å": "N 2.19, O 2.31, O 2.38", "guest_moves_Å": 5.0, "film's_largest_move_Å": 0.3, "lesser_sites_passed": 2}, {"top_eV": 1.75, "neighbours_at_the_top_Å": "O 2.13, O 2.20, O 2.35, O 2.52, Hf 2.76", "next_site_eV": 1.33, "guest_moves_Å": 3.2, "film's_largest_move_Å": 0.1}], "film's_bonds_changed_at_the_end": "none", "lasting_change_in_the_film_eV": 0.0}}}, "doubts": ["Some of these results are doubtful; see the notes after them."], "notes_on_the_results": {"doubts": ["At the lowest site in cell 1, in r²SCAN, r²SCAN+rVV10, PBEsol and HSE06, an electron lies in the film, away from the guest.", "At the lowest site in cell 1, in DD-PBE0, much of the spin lies in the film, away from the guest.", "In cell 1 the guest leaves the film damaged, so a lower way probably exists, which may be a collective one.", "At the highest top in cell 2, in r²SCAN, r²SCAN+rVV10, PBEsol and HSE06, an electron lies in the film, away from the guest.", "At the highest top in cell 2, in DD-PBE0, much of the spin lies in the film, away from the guest."]}, "run_times": ["further relaxations at one charge, in r²SCAN at the searches' cutoff, in our DFT code, 2 runs (111 atoms): 83 to 132 s each on one H100.", "a stretch of the search for hops, in r²SCAN at the searches' cutoff, in our DFT code, 3 runs (111 atoms): 678 to 1,087 s each on one H100.", "searches for saddles and their ends with a learned potential, and not DFT, 2 runs (111 atoms): 193 to 207 s each on one shared H100.", "saddles from proposed paths, in r²SCAN at the searches' cutoff, in our DFT code (111 atoms): 138 s on one H100.", "bands that could complete a lower chain, in r²SCAN at the searches' cutoff, in our DFT code (111 atoms): 90 s on one H100.", "single points in r²SCAN, with the search for lower states, in our DFT code, 6 runs (110 to 111 atoms): 221 to 1,070 s each on 8 vCPUs (AMD EPYC 9755).", "single points in r²SCAN, then r²SCAN+rVV10, then PBEsol, with the search for lower states, in our DFT code, 5 runs (111 atoms): 271 to 467 s each on 8 vCPUs (AMD EPYC 9755).", "single points in HSE06, then DD-PBE0, with the search for lower states, in our DFT code, 5 runs (111 atoms): 33 to 53 s each on one H100.", "relaxations of the film with the guest taken out, in r²SCAN at the searches' cutoff, in our DFT code, 2 runs (110 atoms): 207 to 254 s each on 4 vCPUs (AMD EPYC 9755)."]}